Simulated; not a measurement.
{"formula": "CsGe", "space_group": "I4_1/acd", "property": "elastic stiffness", "method": {"name": "r²SCAN, from the stresses under strains of about 1% with the atoms relaxed, at 0 K", "program": "dft", "known_error": "In our tests of r²SCAN on semiconductors and insulators without moments, the bulk modulus was typically 6% from the measured one (167 crystals), and the shear modulus 4%, mostly too high (57)."}, "notes": ["The constants are the independent ones, in Voigt's notation, with x along a and y in the plane of a and b.", "The first three moduli are a polycrystal's, as Hill's means of Reuss's and Voigt's bounds, and they give the sound speeds and the Debye temperature. The hydrostatic bulk modulus is a single crystal's, in the limit of zero pressure. The minimum conductivity is Cahill's estimate of what vibrations alone would carry in the same solid fully disordered, at high temperature, and isn't the crystal's.", "An elastically stable crystal can still have unstable vibrations.", "The remaining notes are on the crystal's structure and ground state.", "A real form can lie above another if it is made at high pressure or temperature. DFT can also misrank two forms, as r²SCAN puts rutile above anatase, and hcp Co above bcc.", "The gap in r²SCAN is typically 20 to 30% too narrow, by our tests."], "caution": "The crystal's structure or ground state is in some doubt; see the notes after the results.", "structure": {"origin_choice": 2, "cell": {"a": 11.542, "c": 18.755}, "sites": [["Cs", "16e", 0.1422, 0, 0.25], ["Cs", "16f", 0.1199, 0.3699, 0.125], ["Ge", "32g", 0.0586, 0.1552, 0.4232]], "relaxed_in": "r²SCAN", "starting_structure": "a calculated one from the Materials Project"}, "values": {"bulk_modulus_GPa": 14.9, "shear_modulus_GPa": 8.1, "young_modulus_GPa": 20.5, "poisson_ratio": 0.27, "elastically_stable": true, "elastic_constants_GPa": {"C11": 23.8, "C12": 10.8, "C13": 9.7, "C33": 26.2, "C44": 8.4, "C66": 9.4}, "density_g_per_cm3": 4.37, "hydrostatic_bulk_modulus_GPa": 14.9, "bulk_modulus_bounds_GPa": [14.9, 14.9], "shear_modulus_bounds_GPa": [8.0, 8.1], "universal_anisotropy_index": 0.1, "bulk_over_shear_modulus": 1.85, "young_moduli_along_x_y_z_GPa": [17.6, 17.6, 20.8], "linear_compressibilities_along_x_y_z_per_TPa": [23.0, 23.0, 21.2], "longitudinal_sound_speed_km_per_s": 2.42, "transverse_sound_speed_km_per_s": 1.36, "mean_sound_speed_km_per_s": 1.51, "debye_temperature_K": 133, "minimum_lattice_thermal_conductivity_W_per_m_K": 0.25}, "measured": ["Measured on CsGe (cubic, P-43n): density 4.28 g/cm³."], "ground_state": {"method": "r²SCAN", "program": "dft", "energy_above_hull_meV_per_atom": 12, "magnetic_order": "none"}, "notes_on_the_results": {"notes": ["The remaining notes are on the crystal's structure and ground state.", "The crystal lies 12 meV per atom above another structure of this formula, a measured one (COD 8102919) in space group P-43n."]}, "run_times": {"this_property": ["r²SCAN relaxation in a fixed cell for the elastic constants, 5 runs (32 atoms, 16 k-points): from 13 s to 69 s (both of those: 4 steps) on 16 vCPUs, summing to 3.1 min."]}}